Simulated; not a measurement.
{"material": "amorphous AlPO₄ on 4H-SiC", "family": "amorphous insulators on GaN and silicon carbide", "design": {"channel": "4H-SiC", "host": "P", "guest": "Al", "share": 0.5, "nitrogen": 0}, "what": "one periodic stack of amorphous AlPO₄ and 4H-SiC(0001), with two interfaces", "formula": "Al18C120H24O84P18Si120", "method": "Quenched from the melt with the learned potential PET-MAD, and partly relaxed in r²SCAN with the channel's inner planes held. The barriers use this stack's line-up, HSE06 edges for the channel, and dielectric-dependent PBE0 edges for the vibrating glass. The channel is two mirrored halves, whose backs are capped with hydrogen and face each other across a gap.", "check_against_measurements": {"summary": "Barriers for holes were compared with 18 photoemission values from three groups, mostly of simple oxides on GaN. A change of insulator within one group's values was 0.63 eV off, against 1.03 eV for predicting no change, but among the metal oxides alone it was hardly better than predicting no change. Barriers for electrons failed the same check (1.6 eV off, no better than no change), and oxynitrides, the interface's own dipole and the other properties are unchecked.", "properties": {"barrier for holes": {"bar": "missed, with an error in a change of 0.63 eV, where 0.5 was allowed and predicting no change gives 1.03", "least_change_taken_as_resolved": "0.65 eV"}}, "failed": {"barrier for electrons": "an error in a change of 1.63 eV, against a bar of 0.50 and 1.60 for predicting no change"}}, "known_limit": "Against 12 measured cases on GaN and SiC, ten of this method's conduction edges were within about 0.8 eV, as often high as low. MgO's was about 3 eV too low, and that of an oxide of Al and Ti 1.5 eV too high. So a change in the barrier for electrons between insulators was no better than predicting none.", "caveats": ["By our own rule, a cell is partly crystallised if its cations' strongest Bragg peak is over half a perfect crystal's. Glassy ones have 0.15 to 0.4 of it, and some lie between.", "The hybrid's gaps of these glasses can miss those of real films by about 2 eV either way. Silica's is 9.9 eV against a measured 8.9 (Afanas'ev and Stesmans, 2000), and MgO's barriers on GaN are 2.3 eV for holes and 0.1 for electrons, against a measured 1.2 and 2.8 (Supardan and colleagues, 2019)."], "against_photoemission": "This very pair wasn't compared. In the check's Al₂O₃ on 4H-SiC, the insulator's conduction edge over the channel's valence edge is 0.82 eV below one group's measured value, and the barrier for holes is 0.71 eV above one group's measured value. In the check's Al₂Hf₂O₇ on 4H-SiC, the insulator's conduction edge over the channel's valence edge is 0.24 eV below one group's measured value, and the barrier for holes is 1.01 eV above one group's measured value. This design may miss by another amount.", "quench_ps": 13.8, "partly_crystallised": false, "strongest_bragg_peak_of_the_cations": 0.283, "barriers_ev": {"electrons": 4.329, "holes": 1.598}, "r2scan_gap_at_one_k_point_ev": 1.233, "largest_force_left_ev_angstrom": 0.055, "structure_from_learned_potential": {"lattice_angstrom": [[9.228, 5.328, 0.0], [-9.228, 5.328, 0.0], [0.0, 0.0, 46.229]], "sites_fractional": [["Si", 0.0017, 0.4994, 0.5945], ["Si", 0.1697, 0.8359, 0.5901], ["Si", 0.0065, 0.0035, 0.5913], ["Si", 0.168, 0.3301, 0.5925], ["Si", 0.3352, 0.6733, 0.5929], ["Si", 0.3359, 0.1698, 0.5896], ["Si", 0.5048, 0.5068, 0.5938], ["Si", 0.6745, 0.8343, 0.5941], ["Si", 0.5011, 0.0023, 0.5909], ["Si", 0.6659, 0.3335, 0.5943], ["Si", 0.8353, 0.6708, 0.593], ["Si", 0.8279, 0.1611, 0.5942], ["C", 0.1668, 0.6663, 0.579], ["C", 0.3358, 0.0025, 0.5775], ["C", 0.1689, 0.1685, 0.5771], ["C", 0.3328, 0.5027, 0.5812], ["C", 0.5056, 0.8354, 0.5799], ["C", 0.5022, 0.3378, 0.5794], ["C", 0.6689, 0.6695, 0.5785], ["C", 0.8372, 0.0003, 0.5797], ["C", 0.6669, 0.168, 0.5793], ["C", 0.8356, 0.5009, 0.5807], ["C", 0.0037, 0.8361, 0.579], ["C", 0.9992, 0.3306, 0.5812], ["Si", 0.1661, 0.6658, 0.5381], ["Si", 0.3339, 0.0006, 0.5372], ["Si", 0.1666, 0.167, 0.5371], ["Si", 0.3332, 0.5007, 0.5389], ["Si", 0.5014, 0.8333, 0.5384], ["Si", 0.5011, 0.3348, 0.5384], ["Si", 0.6669, 0.6673, 0.5383], ["Si", 0.8337, 0.9997, 0.5385], ["Si", 0.6667, 0.1671, 0.5384], ["Si", 0.8336, 0.4999, 0.5391], ["Si", 0.0002, 0.8337, 0.538], ["Si", 0.9994, 0.3327, 0.539], ["C", 0.1667, 0.5, 0.5248], ["C", 0.3333, 0.8333, 0.5248], ["C", 0.1667, 1.0, 0.5248], ["C", 0.3333, 0.3333, 0.5248], ["C", 0.5, 0.6667, 0.5248], ["C", 0.5, 0.1667, 0.5248], ["C", 0.6667, 0.5, 0.5248], ["C", 0.8333, 0.8333, 0.5248], ["C", 0.6667, 1.0, 0.5248], ["C", 0.8333, 0.3333, 0.5248], ["C", 0.0, 0.6667, 0.5248], ["C", 0.0, 0.1667, 0.5248], ["Si", 0.1667, 0.5, 0.4839], ["Si", 0.3333, 0.8333, 0.4839], ["Si", 0.1667, 1.0, 0.4839], ["Si", 0.3333, 0.3333, 0.4839], ["Si", 0.5, 0.6667, 0.4839], ["Si", 0.5, 0.1667, 0.4839], ["Si", 0.6667, 0.5, 0.4839], ["Si", 0.8333, 0.8333, 0.4839], ["Si", 0.6667, 1.0, 0.4839], ["Si", 0.8333, 0.3333, 0.4839], ["Si", 0.0, 0.6667, 0.4839], ["Si", 0.0, 0.1667, 0.4839], ["C", 0.1667, 0.6667, 0.4702], ["C", 0.3333, 0.0, 0.4702], ["C", 0.1667, 0.1667, 0.4702], ["C", 0.3333, 0.5, 0.4702], ["C", 0.5, 0.8333, 0.4702], ["C", 0.5, 0.3333, 0.4702], ["C", 0.6667, 0.6667, 0.4702], ["C", 0.8333, 0.0, 0.4702], ["C", 0.6667, 0.1667, 0.4702], ["C", 0.8333, 0.5, 0.4702], ["C", 0.0, 0.8333, 0.4702], ["C", 0.0, 0.3333, 0.4702], ["Si", 0.1667, 0.6667, 0.4294], ["Si", 0.3333, 0.0, 0.4294], ["Si", 0.1667, 0.1667, 0.4294], ["Si", 0.3333, 0.5, 0.4294], ["Si", 0.5, 0.8333, 0.4294], ["Si", 0.5, 0.3333, 0.4294], ["Si", 0.6667, 0.6667, 0.4294], ["Si", 0.8333, 0.0, 0.4294], ["Si", 0.6667, 0.1667, 0.4294], ["Si", 0.8333, 0.5, 0.4294], ["Si", 0.0, 0.8333, 0.4294], ["Si", 0.0, 0.3333, 0.4294], ["C", 1.0, 0.5, 0.4159], ["C", 0.1667, 0.8333, 0.4159], ["C", 0.0, 0.0, 0.4159], ["C", 0.1667, 0.3333, 0.4159], ["C", 0.3333, 0.6667, 0.4159], ["C", 0.3333, 0.1667, 0.4159], ["C", 0.5, 0.5, 0.4159], ["C", 0.6667, 0.8333, 0.4159], ["C", 0.5, 1.0, 0.4159], ["C", 0.6667, 0.3333, 0.4159], ["C", 0.8333, 0.6667, 0.4159], ["C", 0.8333, 0.1667, 0.4159], ["Si", 1.0, 0.5, 0.3749], ["Si", 0.1667, 0.8333, 0.3749], ["Si", 0.0, 0.0, 0.3749], ["Si", 0.1667, 0.3333, 0.3749], ["Si", 0.3333, 0.6667, 0.3749], ["Si", 0.3333, 0.1667, 0.3749], ["Si", 0.5, 0.5, 0.3749], ["Si", 0.6667, 0.8333, 0.3749], ["Si", 0.5, 1.0, 0.3749], ["Si", 0.6667, 0.3333, 0.3749], ["Si", 0.8333, 0.6667, 0.3749], ["Si", 0.8333, 0.1667, 0.3749], ["C", 0.1667, 0.6667, 0.3613], ["C", 0.3333, 0.0, 0.3613], ["C", 0.1667, 0.1667, 0.3613], ["C", 0.3333, 0.5, 0.3613], ["C", 0.5, 0.8333, 0.3613], ["C", 0.5, 0.3333, 0.3613], ["C", 0.6667, 0.6667, 0.3613], ["C", 0.8333, 0.0, 0.3613], ["C", 0.6667, 0.1667, 0.3613], ["C", 0.8333, 0.5, 0.3613], ["C", 0.0, 0.8333, 0.3613], ["C", 0.0, 0.3333, 0.3613], ["H", 0.1667, 0.6667, 0.3381], ["H", 0.3333, 0.0, 0.3381], ["H", 0.1667, 0.1667, 0.3381], ["H", 0.3333, 0.5, 0.3381], ["H", 0.5, 0.8333, 0.3381], ["H", 0.5, 0.3333, 0.3381], ["H", 0.6667, 0.6667, 0.3381], ["H", 0.8333, 0.0, 0.3381], ["H", 0.6667, 0.1667, 0.3381], ["H", 0.8333, 0.5, 0.3381], ["H", 0.0, 0.8333, 0.3381], ["H", 0.0, 0.3333, 0.3381], ["Si", 0.0015, 0.4994, 0.0015], ["Si", 0.161, 0.8323, 0.0013], ["Si", 0.9965, 0.9936, 0.0004], ["Si", 0.1653, 0.3344, 0.0021], ["Si", 0.3353, 0.6703, 0.9985], ["Si", 0.3276, 0.167, 0.9983], ["Si", 0.4986, 0.5027, 0.9984], ["Si", 0.6621, 0.8341, 0.9982], ["Si", 0.4958, 0.002, 0.0007], ["Si", 0.6653, 0.3352, 0.0006], ["Si", 0.8311, 0.6672, 0.0031], ["Si", 0.8374, 0.1716, 0.0002], ["C", 0.1666, 0.6676, 0.0129], ["C", 0.3286, 0.0002, 0.0134], ["C", 0.1614, 0.1646, 0.0132], ["C", 0.3323, 0.5015, 0.0132], ["C", 0.4989, 0.8363, 0.0135], ["C", 0.4976, 0.3336, 0.0125], ["C", 0.6644, 0.6685, 0.0134], ["C", 0.8322, 0.001, 0.0118], ["C", 0.6677, 0.1682, 0.0127], ["C", 0.8336, 0.4998, 0.0137], ["C", 0.9979, 0.8327, 0.0158], ["C", 0.9992, 0.3341, 0.0154], ["Si", 0.1671, 0.6669, 0.0544], ["Si", 0.3323, 0.0, 0.0544], ["Si", 0.1658, 0.166, 0.0544], ["Si", 0.3337, 0.5007, 0.0542], ["Si", 0.4997, 0.8336, 0.0542], ["Si", 0.4993, 0.3335, 0.0539], ["Si", 0.6656, 0.6671, 0.0543], ["Si", 0.833, 0.0001, 0.054], ["Si", 0.667, 0.1668, 0.0544], ["Si", 0.8333, 0.4997, 0.055], ["Si", 0.9999, 0.8337, 0.0557], ["Si", 0.9998, 0.3333, 0.0555], ["C", 0.1667, 0.5, 0.068], ["C", 0.3333, 0.8333, 0.068], ["C", 0.1667, 1.0, 0.068], ["C", 0.3333, 0.3333, 0.068], ["C", 0.5, 0.6667, 0.068], ["C", 0.5, 0.1667, 0.068], ["C", 0.6667, 0.5, 0.068], ["C", 0.8333, 0.8333, 0.068], ["C", 0.6667, 1.0, 0.068], ["C", 0.8333, 0.3333, 0.068], ["C", 0.0, 0.6667, 0.068], ["C", 0.0, 0.1667, 0.068], ["Si", 0.1667, 0.5, 0.1089], ["Si", 0.3333, 0.8333, 0.1089], ["Si", 0.1667, 1.0, 0.1089], ["Si", 0.3333, 0.3333, 0.1089], ["Si", 0.5, 0.6667, 0.1089], ["Si", 0.5, 0.1667, 0.1089], ["Si", 0.6667, 0.5, 0.1089], ["Si", 0.8333, 0.8333, 0.1089], ["Si", 0.6667, 1.0, 0.1089], ["Si", 0.8333, 0.3333, 0.1089], ["Si", 0.0, 0.6667, 0.1089], ["Si", 0.0, 0.1667, 0.1089], ["C", 0.1667, 0.6667, 0.1226], ["C", 0.3333, 0.0, 0.1226], ["C", 0.1667, 0.1667, 0.1226], ["C", 0.3333, 0.5, 0.1226], ["C", 0.5, 0.8333, 0.1226], ["C", 0.5, 0.3333, 0.1226], ["C", 0.6667, 0.6667, 0.1226], ["C", 0.8333, 0.0, 0.1226], ["C", 0.6667, 0.1667, 0.1226], ["C", 0.8333, 0.5, 0.1226], ["C", 0.0, 0.8333, 0.1226], ["C", 0.0, 0.3333, 0.1226], ["Si", 0.1667, 0.6667, 0.1634], ["Si", 0.3333, 0.0, 0.1634], ["Si", 0.1667, 0.1667, 0.1634], ["Si", 0.3333, 0.5, 0.1634], ["Si", 0.5, 0.8333, 0.1634], ["Si", 0.5, 0.3333, 0.1634], ["Si", 0.6667, 0.6667, 0.1634], ["Si", 0.8333, 0.0, 0.1634], ["Si", 0.6667, 0.1667, 0.1634], ["Si", 0.8333, 0.5, 0.1634], ["Si", 0.0, 0.8333, 0.1634], ["Si", 0.0, 0.3333, 0.1634], ["C", 1.0, 0.5, 0.1769], ["C", 0.1667, 0.8333, 0.1769], ["C", 0.0, 0.0, 0.1769], ["C", 0.1667, 0.3333, 0.1769], ["C", 0.3333, 0.6667, 0.1769], ["C", 0.3333, 0.1667, 0.1769], ["C", 0.5, 0.5, 0.1769], ["C", 0.6667, 0.8333, 0.1769], ["C", 0.5, 1.0, 0.1769], ["C", 0.6667, 0.3333, 0.1769], ["C", 0.8333, 0.6667, 0.1769], ["C", 0.8333, 0.1667, 0.1769], ["Si", 1.0, 0.5, 0.2179], ["Si", 0.1667, 0.8333, 0.2179], ["Si", 0.0, 0.0, 0.2179], ["Si", 0.1667, 0.3333, 0.2179], ["Si", 0.3333, 0.6667, 0.2179], ["Si", 0.3333, 0.1667, 0.2179], ["Si", 0.5, 0.5, 0.2179], ["Si", 0.6667, 0.8333, 0.2179], ["Si", 0.5, 1.0, 0.2179], ["Si", 0.6667, 0.3333, 0.2179], ["Si", 0.8333, 0.6667, 0.2179], ["Si", 0.8333, 0.1667, 0.2179], ["C", 0.1667, 0.6667, 0.2315], ["C", 0.3333, 0.0, 0.2315], ["C", 0.1667, 0.1667, 0.2315], ["C", 0.3333, 0.5, 0.2315], ["C", 0.5, 0.8333, 0.2315], ["C", 0.5, 0.3333, 0.2315], ["C", 0.6667, 0.6667, 0.2315], ["C", 0.8333, 0.0, 0.2315], ["C", 0.6667, 0.1667, 0.2315], ["C", 0.8333, 0.5, 0.2315], ["C", 0.0, 0.8333, 0.2315], ["C", 0.0, 0.3333, 0.2315], ["H", 0.1667, 0.6667, 0.2546], ["H", 0.3333, 0.0, 0.2546], ["H", 0.1667, 0.1667, 0.2546], ["H", 0.3333, 0.5, 0.2546], ["H", 0.5, 0.8333, 0.2546], ["H", 0.5, 0.3333, 0.2546], ["H", 0.6667, 0.6667, 0.2546], ["H", 0.8333, 0.0, 0.2546], ["H", 0.6667, 0.1667, 0.2546], ["H", 0.8333, 0.5, 0.2546], ["H", 0.0, 0.8333, 0.2546], ["H", 0.0, 0.3333, 0.2546], ["Al", 0.7364, 0.9216, 0.753], ["P", 0.5395, 0.7738, 0.6978], ["O", 0.9249, 0.5693, 0.7393], ["O", 0.3688, 0.5989, 0.8365], ["O", 0.5187, 0.5311, 0.6281], ["O", 0.985, 0.95, 0.9646], ["O", 0.3087, 0.1642, 0.9645], ["O", 0.4711, 0.983, 0.627], ["O", 0.1425, 0.3356, 0.9661], ["O", 0.5008, 0.0703, 0.7338], ["O", 0.681, 0.3459, 0.9652], ["P", 0.9836, 0.8101, 0.9526], ["O", 0.3439, 0.7843, 0.8709], ["P", 0.4215, 0.5189, 0.8183], ["O", 0.0189, 0.4988, 0.6297], ["O", 0.651, 0.8356, 0.9635], ["P", 0.085, 0.4111, 0.8859], ["O", 0.7993, 0.1333, 0.6283], ["O", 0.8859, 0.0076, 0.7294], ["O", 0.9633, 0.773, 0.9216], ["O", 0.6826, 0.5407, 0.7292], ["O", 0.0137, 0.2689, 0.8698], ["Al", 0.2266, 0.7254, 0.6993], ["O", 0.7038, 0.5416, 0.6709], ["O", 0.5775, 0.3982, 0.9212], ["P", 0.8449, 0.7367, 0.7898], ["O", 0.0106, 0.4776, 0.9652], ["Al", 0.4989, 0.7612, 0.9404], ["O", 0.1412, 0.6596, 0.773], ["O", 0.0219, 0.5074, 0.8801], ["O", 0.7994, 0.7256, 0.8207], ["P", 0.9157, 0.1364, 0.7103], ["P", 0.3707, 0.4335, 0.7702], ["O", 0.1201, 0.4385, 0.674], ["O", 0.8953, 0.0829, 0.6783], ["P", 0.0496, 0.5348, 0.7527], ["O", 0.5979, 0.909, 0.6786], ["O", 0.3073, 0.325, 0.9183], ["Al", 0.4044, 0.6621, 0.8746], ["O", 0.1351, 0.8314, 0.871], ["O", 0.3342, 0.712, 0.6288], ["O", 0.4894, 0.0227, 0.9658], ["O", 0.6991, 0.0433, 0.7686], ["O", 0.107, 0.0464, 0.9087], ["O", 0.1952, 0.8455, 0.6258], ["O", 0.7965, 0.0082, 0.8406], ["Al", 0.6849, 0.1626, 0.7461], ["O", 0.0315, 0.3489, 0.9203], ["O", 0.7793, 0.8055, 0.7715], ["O", 0.6521, 0.319, 0.6286], ["O", 0.53, 0.4945, 0.8348], ["P", 0.284, 0.8764, 0.8561], ["O", 0.1759, 0.2978, 0.6284], ["Al", 0.8311, 0.4427, 0.8788], ["O", 0.1258, 0.8203, 0.9654], ["P", 0.1802, 0.1618, 0.6398], ["P", 0.0141, 0.3437, 0.9524], ["O", 0.4828, 0.5885, 0.7871], ["O", 0.9799, 0.3876, 0.7642], ["O", 0.0727, 0.6429, 0.6753], ["P", 0.3313, 0.8507, 0.6398], ["O", 0.2454, 0.4943, 0.8858], ["O", 0.0071, 0.8104, 0.7869], ["O", 0.5954, 0.6774, 0.6834], ["P", 0.4771, 0.0287, 0.932], ["O", 0.77, 0.5575, 0.8715], ["O", 0.3726, 0.6809, 0.6975], ["O", 0.2788, 0.4639, 0.7502], ["O", 0.4395, 0.3532, 0.7598], ["O", 0.4936, 0.9047, 0.9215], ["O", 0.0391, 0.0279, 0.6277], ["O", 0.3274, 0.8687, 0.6713], ["O", 0.3462, 0.6832, 0.9639], ["O", 0.8764, 0.8598, 0.8715], ["O", 0.2389, 0.8159, 0.8246], ["O", 0.6914, 0.8372, 0.6306], ["Al", 0.5681, 0.4941, 0.6983], ["O", 0.8343, 0.6926, 0.6269], ["Al", 0.2145, 0.4369, 0.7114], ["O", 0.617, 0.1775, 0.924], ["O", 0.7563, 0.0041, 0.8907], ["Al", 0.8209, 0.1572, 0.8638], ["Al", 0.4608, 0.4742, 0.9272], ["O", 0.7007, 0.3357, 0.7538], ["P", 0.3387, 0.0026, 0.739], ["O", 0.8199, 0.421, 0.9186], ["Al", 0.6846, 0.3719, 0.6646], ["Al", 0.6775, 0.6564, 0.6473], ["P", 0.6727, 0.3429, 0.9317], ["Al", 0.7486, 0.9995, 0.6547], ["O", 0.7734, 0.5689, 0.7799], ["O", 0.8511, 0.6783, 0.9674], ["O", 0.3888, 0.0331, 0.8576], ["P", 0.7625, 0.495, 0.7497], ["O", 0.5272, 0.2996, 0.688], ["O", 0.0723, 0.2541, 0.715], ["O", 0.1387, 0.5593, 0.7239], ["O", 0.623, 0.7534, 0.8631], ["O", 0.8565, 0.3885, 0.6721], ["O", 0.8721, 0.2069, 0.9636], ["Al", 0.2641, 0.1527, 0.9263], ["P", 0.7642, 0.9077, 0.8669], ["O", 0.3137, 0.1628, 0.6254], ["O", 0.3697, 0.4089, 0.7012], ["Al", 0.1792, 0.8218, 0.7905], ["O", 0.1992, 0.1543, 0.6714], ["O", 0.284, 0.0961, 0.7243], ["P", 0.0158, 0.4882, 0.6644], ["O", 0.7584, 0.2735, 0.864], ["O", 0.2962, 0.3775, 0.8028], ["O", 0.2539, 0.8517, 0.7252], ["O", 0.8041, 0.1853, 0.7163], ["O", 0.3498, 0.0374, 0.9218], ["Al", 0.0364, 0.8906, 0.89], ["O", 0.4832, 0.6425, 0.912], ["Al", 0.3428, 0.2291, 0.6984], ["O", 0.2991, 0.9795, 0.7711], ["O", 0.5007, 0.519, 0.9641], ["O", 0.5913, 0.8047, 0.7287], ["Al", 0.6971, 0.6313, 0.8506]]}, "structure_after_r2scan": {"lattice_angstrom": [[9.228, 5.328, 0.0], [-9.228, 5.328, 0.0], [0.0, 0.0, 46.229]], "sites_fractional": [["Si", 0.0012, 0.4977, 0.5945], ["Si", 0.169, 0.8342, 0.5904], ["Si", 0.0056, 0.0023, 0.5914], ["Si", 0.1676, 0.329, 0.5926], ["Si", 0.3346, 0.6716, 0.5929], ["Si", 0.3354, 0.1684, 0.5897], ["Si", 0.5046, 0.5053, 0.5937], ["Si", 0.6738, 0.8329, 0.5941], ["Si", 0.5006, 0.001, 0.5911], ["Si", 0.6654, 0.332, 0.5942], ["Si", 0.8348, 0.6692, 0.5931], ["Si", 0.8267, 0.1596, 0.5942], ["C", 0.1661, 0.6649, 0.5791], ["C", 0.3352, 0.0013, 0.5776], ["C", 0.1685, 0.1674, 0.5771], ["C", 0.3325, 0.5015, 0.5812], ["C", 0.505, 0.8343, 0.5798], ["C", 0.5017, 0.3363, 0.5793], ["C", 0.6687, 0.6683, 0.5784], ["C", 0.8368, 0.9994, 0.5796], ["C", 0.6662, 0.1668, 0.5792], ["C", 0.8354, 0.4998, 0.5808], ["C", 0.0033, 0.8349, 0.5791], ["C", 0.9987, 0.3293, 0.5812], ["Si", 0.166, 0.6656, 0.5383], ["Si", 0.3339, 0.0005, 0.5374], ["Si", 0.1665, 0.1668, 0.5373], ["Si", 0.3331, 0.5005, 0.539], ["Si", 0.5015, 0.8332, 0.5386], ["Si", 0.5009, 0.3345, 0.5385], ["Si", 0.6669, 0.6671, 0.5384], ["Si", 0.8337, 0.9995, 0.5386], ["Si", 0.6665, 0.1668, 0.5385], ["Si", 0.8336, 0.4997, 0.5393], ["Si", 0.0002, 0.8335, 0.5382], ["Si", 0.9993, 0.3322, 0.5392], ["C", 0.1667, 0.5, 0.5248], ["C", 0.3333, 0.8333, 0.5248], ["C", 0.1667, 1.0, 0.5248], ["C", 0.3333, 0.3333, 0.5248], ["C", 0.5, 0.6667, 0.5248], ["C", 0.5, 0.1667, 0.5248], ["C", 0.6667, 0.5, 0.5248], ["C", 0.8333, 0.8333, 0.5248], ["C", 0.6667, 1.0, 0.5248], ["C", 0.8333, 0.3333, 0.5248], ["C", 0.0, 0.6667, 0.5248], ["C", 0.0, 0.1667, 0.5248], ["Si", 0.1667, 0.5, 0.4839], ["Si", 0.3333, 0.8333, 0.4839], ["Si", 0.1667, 1.0, 0.4839], ["Si", 0.3333, 0.3333, 0.4839], ["Si", 0.5, 0.6667, 0.4839], ["Si", 0.5, 0.1667, 0.4839], ["Si", 0.6667, 0.5, 0.4839], ["Si", 0.8333, 0.8333, 0.4839], ["Si", 0.6667, 1.0, 0.4839], ["Si", 0.8333, 0.3333, 0.4839], ["Si", 0.0, 0.6667, 0.4839], ["Si", 0.0, 0.1667, 0.4839], ["C", 0.1667, 0.6667, 0.4702], ["C", 0.3333, 0.0, 0.4702], ["C", 0.1667, 0.1667, 0.4702], ["C", 0.3333, 0.5, 0.4702], ["C", 0.5, 0.8333, 0.4702], ["C", 0.5, 0.3333, 0.4702], ["C", 0.6667, 0.6667, 0.4702], ["C", 0.8333, 0.0, 0.4702], ["C", 0.6667, 0.1667, 0.4702], ["C", 0.8333, 0.5, 0.4702], ["C", 0.0, 0.8333, 0.4702], ["C", 0.0, 0.3333, 0.4702], ["Si", 0.1667, 0.6667, 0.4294], ["Si", 0.3333, 0.0, 0.4294], ["Si", 0.1667, 0.1667, 0.4294], ["Si", 0.3333, 0.5, 0.4294], ["Si", 0.5, 0.8333, 0.4294], ["Si", 0.5, 0.3333, 0.4294], ["Si", 0.6667, 0.6667, 0.4294], ["Si", 0.8333, 0.0, 0.4294], ["Si", 0.6667, 0.1667, 0.4294], ["Si", 0.8333, 0.5, 0.4294], ["Si", 0.0, 0.8333, 0.4294], ["Si", 0.0, 0.3333, 0.4294], ["C", 1.0, 0.5, 0.4159], ["C", 0.1667, 0.8333, 0.4159], ["C", 0.0, 0.0, 0.4159], ["C", 0.1667, 0.3333, 0.4159], ["C", 0.3333, 0.6667, 0.4159], ["C", 0.3333, 0.1667, 0.4159], ["C", 0.5, 0.5, 0.4159], ["C", 0.6667, 0.8333, 0.4159], ["C", 0.5, 1.0, 0.4159], ["C", 0.6667, 0.3333, 0.4159], ["C", 0.8333, 0.6667, 0.4159], ["C", 0.8333, 0.1667, 0.4159], ["Si", 1.0, 0.5, 0.3749], ["Si", 0.1667, 0.8333, 0.3749], ["Si", 0.0, 0.0, 0.3749], ["Si", 0.1667, 0.3333, 0.3749], ["Si", 0.3333, 0.6667, 0.3749], ["Si", 0.3333, 0.1667, 0.3749], ["Si", 0.5, 0.5, 0.3749], ["Si", 0.6667, 0.8333, 0.3749], ["Si", 0.5, 1.0, 0.3749], ["Si", 0.6667, 0.3333, 0.3749], ["Si", 0.8333, 0.6667, 0.3749], ["Si", 0.8333, 0.1667, 0.3749], ["C", 0.1667, 0.6667, 0.3613], ["C", 0.3333, 0.0, 0.3613], ["C", 0.1667, 0.1667, 0.3613], ["C", 0.3333, 0.5, 0.3613], ["C", 0.5, 0.8333, 0.3613], ["C", 0.5, 0.3333, 0.3613], ["C", 0.6667, 0.6667, 0.3613], ["C", 0.8333, 0.0, 0.3613], ["C", 0.6667, 0.1667, 0.3613], ["C", 0.8333, 0.5, 0.3613], ["C", 0.0, 0.8333, 0.3613], ["C", 0.0, 0.3333, 0.3613], ["H", 0.1667, 0.6667, 0.3381], ["H", 0.3333, 0.0, 0.3381], ["H", 0.1667, 0.1667, 0.3381], ["H", 0.3333, 0.5, 0.3381], ["H", 0.5, 0.8333, 0.3381], ["H", 0.5, 0.3333, 0.3381], ["H", 0.6667, 0.6667, 0.3381], ["H", 0.8333, 0.0, 0.3381], ["H", 0.6667, 0.1667, 0.3381], ["H", 0.8333, 0.5, 0.3381], ["H", 0.0, 0.8333, 0.3381], ["H", 0.0, 0.3333, 0.3381], ["Si", 0.0011, 0.4983, 0.0013], ["Si", 0.161, 0.8315, 0.001], ["Si", 0.9961, 0.9925, 0.0002], ["Si", 0.1655, 0.3335, 0.002], ["Si", 0.3352, 0.6696, 0.9984], ["Si", 0.3277, 0.1658, 0.9983], ["Si", 0.4983, 0.501, 0.9985], ["Si", 0.6615, 0.8326, 0.9981], ["Si", 0.4958, 0.0011, 0.0006], ["Si", 0.6652, 0.3344, 0.0004], ["Si", 0.8308, 0.6661, 0.0028], ["Si", 0.837, 0.1702, 0.0001], ["C", 0.1662, 0.6667, 0.0128], ["C", 0.3287, 0.9991, 0.0133], ["C", 0.1614, 0.1637, 0.0131], ["C", 0.3324, 0.5008, 0.0132], ["C", 0.4988, 0.8358, 0.0135], ["C", 0.4977, 0.3325, 0.0126], ["C", 0.6642, 0.6673, 0.0134], ["C", 0.8318, 0.9998, 0.0117], ["C", 0.6675, 0.1675, 0.0126], ["C", 0.8333, 0.4989, 0.0137], ["C", 0.9978, 0.8318, 0.0158], ["C", 0.9991, 0.3332, 0.0154], ["Si", 0.1671, 0.6668, 0.0542], ["Si", 0.3321, 0.9996, 0.0542], ["Si", 0.1656, 0.1657, 0.0542], ["Si", 0.3336, 0.5005, 0.0541], ["Si", 0.4997, 0.8335, 0.0541], ["Si", 0.4993, 0.3331, 0.0538], ["Si", 0.6656, 0.6668, 0.0542], ["Si", 0.8329, 0.9998, 0.0538], ["Si", 0.667, 0.1666, 0.0542], ["Si", 0.8333, 0.4996, 0.0547], ["Si", 0.9999, 0.8335, 0.0555], ["Si", 0.9997, 0.3331, 0.0553], ["C", 0.1667, 0.5, 0.068], ["C", 0.3333, 0.8333, 0.068], ["C", 0.1667, 1.0, 0.068], ["C", 0.3333, 0.3333, 0.068], ["C", 0.5, 0.6667, 0.068], ["C", 0.5, 0.1667, 0.068], ["C", 0.6667, 0.5, 0.068], ["C", 0.8333, 0.8333, 0.068], ["C", 0.6667, 1.0, 0.068], ["C", 0.8333, 0.3333, 0.068], ["C", 0.0, 0.6667, 0.068], ["C", 0.0, 0.1667, 0.068], ["Si", 0.1667, 0.5, 0.1089], ["Si", 0.3333, 0.8333, 0.1089], ["Si", 0.1667, 1.0, 0.1089], ["Si", 0.3333, 0.3333, 0.1089], ["Si", 0.5, 0.6667, 0.1089], ["Si", 0.5, 0.1667, 0.1089], ["Si", 0.6667, 0.5, 0.1089], ["Si", 0.8333, 0.8333, 0.1089], ["Si", 0.6667, 1.0, 0.1089], ["Si", 0.8333, 0.3333, 0.1089], ["Si", 0.0, 0.6667, 0.1089], ["Si", 0.0, 0.1667, 0.1089], ["C", 0.1667, 0.6667, 0.1226], ["C", 0.3333, 0.0, 0.1226], ["C", 0.1667, 0.1667, 0.1226], ["C", 0.3333, 0.5, 0.1226], ["C", 0.5, 0.8333, 0.1226], ["C", 0.5, 0.3333, 0.1226], ["C", 0.6667, 0.6667, 0.1226], ["C", 0.8333, 0.0, 0.1226], ["C", 0.6667, 0.1667, 0.1226], ["C", 0.8333, 0.5, 0.1226], ["C", 0.0, 0.8333, 0.1226], ["C", 0.0, 0.3333, 0.1226], ["Si", 0.1667, 0.6667, 0.1634], ["Si", 0.3333, 0.0, 0.1634], ["Si", 0.1667, 0.1667, 0.1634], ["Si", 0.3333, 0.5, 0.1634], ["Si", 0.5, 0.8333, 0.1634], ["Si", 0.5, 0.3333, 0.1634], ["Si", 0.6667, 0.6667, 0.1634], ["Si", 0.8333, 0.0, 0.1634], ["Si", 0.6667, 0.1667, 0.1634], ["Si", 0.8333, 0.5, 0.1634], ["Si", 0.0, 0.8333, 0.1634], ["Si", 0.0, 0.3333, 0.1634], ["C", 1.0, 0.5, 0.1769], ["C", 0.1667, 0.8333, 0.1769], ["C", 0.0, 0.0, 0.1769], ["C", 0.1667, 0.3333, 0.1769], ["C", 0.3333, 0.6667, 0.1769], ["C", 0.3333, 0.1667, 0.1769], ["C", 0.5, 0.5, 0.1769], ["C", 0.6667, 0.8333, 0.1769], ["C", 0.5, 1.0, 0.1769], ["C", 0.6667, 0.3333, 0.1769], ["C", 0.8333, 0.6667, 0.1769], ["C", 0.8333, 0.1667, 0.1769], ["Si", 1.0, 0.5, 0.2179], ["Si", 0.1667, 0.8333, 0.2179], ["Si", 0.0, 0.0, 0.2179], ["Si", 0.1667, 0.3333, 0.2179], ["Si", 0.3333, 0.6667, 0.2179], ["Si", 0.3333, 0.1667, 0.2179], ["Si", 0.5, 0.5, 0.2179], ["Si", 0.6667, 0.8333, 0.2179], ["Si", 0.5, 1.0, 0.2179], ["Si", 0.6667, 0.3333, 0.2179], ["Si", 0.8333, 0.6667, 0.2179], ["Si", 0.8333, 0.1667, 0.2179], ["C", 0.1667, 0.6667, 0.2315], ["C", 0.3333, 0.0, 0.2315], ["C", 0.1667, 0.1667, 0.2315], ["C", 0.3333, 0.5, 0.2315], ["C", 0.5, 0.8333, 0.2315], ["C", 0.5, 0.3333, 0.2315], ["C", 0.6667, 0.6667, 0.2315], ["C", 0.8333, 0.0, 0.2315], ["C", 0.6667, 0.1667, 0.2315], ["C", 0.8333, 0.5, 0.2315], ["C", 0.0, 0.8333, 0.2315], ["C", 0.0, 0.3333, 0.2315], ["H", 0.1667, 0.6667, 0.2546], ["H", 0.3333, 0.0, 0.2546], ["H", 0.1667, 0.1667, 0.2546], ["H", 0.3333, 0.5, 0.2546], ["H", 0.5, 0.8333, 0.2546], ["H", 0.5, 0.3333, 0.2546], ["H", 0.6667, 0.6667, 0.2546], ["H", 0.8333, 0.0, 0.2546], ["H", 0.6667, 0.1667, 0.2546], ["H", 0.8333, 0.5, 0.2546], ["H", 0.0, 0.8333, 0.2546], ["H", 0.0, 0.3333, 0.2546], ["Al", 0.7372, 0.9122, 0.7522], ["P", 0.5395, 0.7679, 0.6975], ["O", 0.9258, 0.5618, 0.7393], ["O", 0.3716, 0.589, 0.836], ["O", 0.5186, 0.5288, 0.6279], ["O", 0.9833, 0.9483, 0.9645], ["O", 0.3091, 0.162, 0.9645], ["O", 0.4701, 0.9802, 0.6271], ["O", 0.143, 0.3348, 0.9661], ["O", 0.4983, 0.0621, 0.7346], ["O", 0.6819, 0.3468, 0.9651], ["P", 0.9831, 0.8094, 0.9523], ["O", 0.3415, 0.77, 0.8714], ["P", 0.4204, 0.5044, 0.8183], ["O", 0.0185, 0.4954, 0.6297], ["O", 0.6488, 0.8321, 0.9635], ["P", 0.0826, 0.3978, 0.8851], ["O", 0.7944, 0.1283, 0.6281], ["O", 0.8833, 0.9987, 0.7279], ["O", 0.961, 0.7692, 0.9214], ["O", 0.6827, 0.5306, 0.7289], ["O", 0.0078, 0.2513, 0.8707], ["Al", 0.2269, 0.7187, 0.6993], ["O", 0.7022, 0.5348, 0.6705], ["O", 0.5791, 0.396, 0.9208], ["P", 0.8411, 0.7259, 0.7895], ["O", 0.0105, 0.4756, 0.9651], ["Al", 0.4977, 0.7582, 0.9401], ["O", 0.1422, 0.6542, 0.7729], ["O", 0.0216, 0.4951, 0.8785], ["O", 0.7801, 0.7141, 0.8192], ["P", 0.9144, 0.1308, 0.7098], ["P", 0.37, 0.422, 0.77], ["O", 0.1179, 0.4319, 0.6739], ["O", 0.8959, 0.0819, 0.6775], ["P", 0.0511, 0.5287, 0.7528], ["O", 0.5989, 0.904, 0.6786], ["O", 0.308, 0.3198, 0.918], ["Al", 0.402, 0.6487, 0.8743], ["O", 0.14, 0.8261, 0.8719], ["O", 0.3336, 0.7092, 0.6288], ["O", 0.4897, 0.0211, 0.9657], ["O", 0.7008, 0.0333, 0.7681], ["O", 0.1074, 0.0387, 0.9097], ["O", 0.1952, 0.8431, 0.6261], ["O", 0.7862, 0.9943, 0.8413], ["Al", 0.6832, 0.1524, 0.7464], ["O", 0.0314, 0.3462, 0.9203], ["O", 0.7862, 0.7964, 0.7691], ["O", 0.6513, 0.316, 0.6284], ["O", 0.5239, 0.4748, 0.8355], ["P", 0.2876, 0.8676, 0.8567], ["O", 0.1755, 0.2962, 0.6284], ["Al", 0.8316, 0.432, 0.8784], ["O", 0.1252, 0.8197, 0.9652], ["P", 0.1794, 0.1602, 0.6399], ["P", 0.014, 0.3416, 0.9524], ["O", 0.486, 0.5738, 0.7873], ["O", 0.9831, 0.3819, 0.7644], ["O", 0.0731, 0.6379, 0.6754], ["P", 0.3309, 0.8476, 0.64], ["O", 0.2428, 0.4775, 0.8842], ["O", 0.0034, 0.7966, 0.7898], ["O", 0.5958, 0.6717, 0.6832], ["P", 0.4807, 0.0284, 0.932], ["O", 0.7761, 0.5491, 0.8696], ["O", 0.3728, 0.6752, 0.6968], ["O", 0.2806, 0.4578, 0.7503], ["O", 0.4349, 0.3391, 0.7589], ["O", 0.4967, 0.9044, 0.9215], ["O", 0.0383, 0.0266, 0.6277], ["O", 0.3278, 0.8638, 0.6715], ["O", 0.3464, 0.6823, 0.9639], ["O", 0.8829, 0.8554, 0.8702], ["O", 0.2403, 0.8083, 0.8252], ["O", 0.6913, 0.8345, 0.6304], ["Al", 0.5676, 0.4873, 0.698], ["O", 0.8334, 0.6903, 0.627], ["Al", 0.2137, 0.4301, 0.7116], ["O", 0.6215, 0.1771, 0.9245], ["O", 0.7558, 0.987, 0.8918], ["Al", 0.8136, 0.1408, 0.8654], ["Al", 0.4597, 0.4688, 0.9275], ["O", 0.7024, 0.3271, 0.7538], ["P", 0.3358, 0.9944, 0.7392], ["O", 0.8229, 0.4218, 0.9186], ["Al", 0.6824, 0.3651, 0.6644], ["Al", 0.6769, 0.6519, 0.6474], ["P", 0.6755, 0.3427, 0.9316], ["Al", 0.7483, 0.9957, 0.6544], ["O", 0.7721, 0.5583, 0.7798], ["O", 0.8512, 0.6777, 0.9673], ["O", 0.3963, 0.0224, 0.8584], ["P", 0.7631, 0.4859, 0.7494], ["O", 0.5249, 0.2926, 0.6877], ["O", 0.0708, 0.2478, 0.7151], ["O", 0.1401, 0.5529, 0.7239], ["O", 0.6245, 0.7378, 0.864], ["O", 0.8556, 0.3843, 0.6719], ["O", 0.8724, 0.2047, 0.9636], ["Al", 0.2654, 0.1486, 0.9263], ["P", 0.7637, 0.8944, 0.8672], ["O", 0.3124, 0.1608, 0.6255], ["O", 0.3693, 0.4035, 0.7011], ["Al", 0.1782, 0.8135, 0.7913], ["O", 0.1982, 0.1523, 0.6715], ["O", 0.282, 0.0876, 0.724], ["P", 0.0153, 0.4833, 0.6644], ["O", 0.7527, 0.2579, 0.8665], ["O", 0.2944, 0.3652, 0.8025], ["O", 0.2534, 0.844, 0.7252], ["O", 0.8026, 0.1789, 0.7162], ["O", 0.3544, 0.0383, 0.9217], ["Al", 0.0397, 0.8863, 0.8898], ["O", 0.478, 0.635, 0.9123], ["Al", 0.3417, 0.2233, 0.6986], ["O", 0.2926, 0.9704, 0.7711], ["O", 0.5001, 0.5134, 0.9642], ["O", 0.5894, 0.7961, 0.7284], ["Al", 0.6926, 0.6154, 0.8498]]}, "definitions": "The barrier for holes is the channel's valence edge less the insulator's, and that for electrons is the insulator's conduction edge less the channel's. By our own rule, the glass's valence edge passes over one filled level for every 20 anions, which in oxides usually puts it 0.2 to 0.7 eV under the highest, and with nitrogen can put it further. Its conduction edge passes over up to as many empty levels that are spread over fewer than ten atoms.", "run_times": ["r²SCAN and HSE06 on the channel's crystal (8 atoms): 8 s on 16 vCPUs (Intel Xeon).", "melt, quench and vibrations of the glass with PET-MAD, 6 runs (114 atoms): 1,860 to 2,666 s each on 4 vCPUs (AMD EPYC, Intel Xeon).", "r²SCAN relaxation of the glass in the DFT code, 6 runs (114 atoms): 264 to 468 s each on 16 vCPUs (AMD EPYC, Intel Xeon).", "levels of the glass in the DFT code, once with HSE06 and twice with dielectric-dependent PBE0, 6 runs (114 atoms): 201 to 422 s each on 16 vCPUs (AMD EPYC).", "melt and quench of the insulator on the channel with PET-MAD, 10 runs (288 atoms): 722 to 8,036 s each on 16 vCPUs (AMD EPYC, Intel Xeon).", "r²SCAN relaxation of the stack in the DFT code, 10 runs (384 atoms): 205 to 614 s each on 16 vCPUs (AMD EPYC, Intel Xeon)."]}